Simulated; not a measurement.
{"material": "amorphous Ge₃₇Ga₆Te₅₇", "nominal_atomic_percent": {"Ga": 6.0, "Ge": 37.0, "Te": 57.0}, "how_its_cells_were_made": "A learned potential (a NEP) cooled 6 melts of about 100 atoms (starting temperature 1200 K) at 0.7 to 2.1 K/ps, under 0.3 GPa, and another, PET-MAD, annealed them. VASP, in r²SCAN+rVV10 without spin, then relaxed each glass's atoms and volume at 0 K. The melts were cooled under a load, which was chosen to bring six trial glasses near their measured densities. So fast a quench leaves more disorder than a real glass has, and the composition may really crystallise or unmix.", "remarks": ["Some of these results are doubtful; see the notes after them."], "cell": "Number 5 of 5. One cell's values scatter about the glass's.", "atoms_in_the_cell": {"Ga": 6, "Ge": 37, "Te": 57}, "structure": {"method": "A learned potential's quench, last relaxed in r²SCAN+rVV10 by our DFT code.", "cubic_cell_side_angstrom": 14.614, "positions_angstrom": {"Ga": [[12.77, 14.49, 0.31], [13.31, 3.39, 8.54], [4.76, 13.94, 9.75], [1.19, 12.3, 9.98], [11.98, 11.78, 9.43], [7.48, 7.41, 7.66]], "Ge": [[10.82, 11.19, 6.34], [4.16, 10.52, 1.78], [9.64, 9.79, 1.88], [7.0, 3.68, 6.84], [3.94, 3.38, 1.88], [14.48, 11.8, 6.22], [10.1, 2.37, 1.78], [4.43, 5.75, 9.05], [10.78, 6.46, 14.01], [14.2, 9.24, 10.77], [10.48, 5.75, 7.06], [2.7, 9.87, 12.84], [2.0, 5.7, 7.95], [7.82, 14.58, 4.11], [7.78, 12.02, 7.36], [8.7, 4.98, 5.48], [8.21, 6.07, 14.16], [9.22, 14.22, 7.8], [6.95, 9.83, 13.94], [0.72, 5.4, 11.65], [12.37, 4.05, 4.43], [11.19, 12.05, 2.95], [0.33, 2.01, 2.41], [3.46, 14.32, 6.39], [6.63, 1.19, 7.23], [1.39, 11.27, 4.23], [1.78, 7.43, 1.25], [4.74, 5.28, 13.17], [9.57, 9.1, 11.77], [4.09, 13.72, 2.66], [10.6, 2.75, 13.99], [1.56, 5.54, 4.38], [4.61, 7.51, 5.48], [6.88, 2.09, 13.64], [2.86, 1.98, 12.92], [4.63, 12.87, 13.68], [12.57, 10.02, 13.93]], "Te": [[12.49, 6.4, 5.6], [2.48, 4.35, 14.4], [8.79, 3.81, 12.46], [0.46, 9.23, 2.86], [12.27, 1.12, 2.68], [12.47, 13.17, 5.15], [2.4, 11.84, 0.28], [7.02, 13.81, 11.05], [4.11, 8.37, 0.18], [11.73, 8.14, 1.21], [12.55, 4.46, 14.08], [8.21, 1.33, 9.6], [7.51, 8.11, 1.52], [3.96, 10.73, 4.46], [7.59, 7.31, 4.97], [14.22, 5.9, 9.13], [11.44, 7.34, 11.64], [5.19, 3.06, 11.68], [8.5, 0.31, 1.61], [0.23, 8.55, 13.35], [0.84, 13.68, 7.78], [5.47, 10.96, 11.85], [10.96, 0.37, 13.1], [9.7, 4.71, 2.97], [13.98, 1.75, 10.46], [9.51, 1.19, 5.67], [4.2, 1.54, 8.38], [7.97, 12.04, 4.69], [9.43, 10.85, 13.72], [6.34, 11.86, 1.19], [11.37, 9.67, 4.25], [6.43, 4.02, 0.93], [13.33, 12.02, 1.14], [5.35, 0.93, 4.4], [5.07, 8.31, 8.22], [2.04, 9.88, 9.71], [7.48, 5.09, 8.98], [14.27, 4.87, 2.63], [4.87, 4.75, 5.76], [10.79, 3.72, 8.69], [1.64, 7.58, 6.07], [0.18, 1.48, 14.39], [1.75, 3.13, 10.58], [1.43, 13.87, 3.51], [14.04, 2.44, 6.17], [4.47, 0.78, 0.53], [9.54, 10.89, 9.9], [7.36, 7.63, 12.02], [11.67, 14.24, 8.75], [3.11, 6.74, 11.31], [13.61, 11.9, 11.49], [9.97, 8.12, 8.16], [2.8, 13.76, 11.53], [3.63, 6.14, 2.89], [2.09, 3.53, 6.12], [13.09, 10.06, 7.67], [4.91, 12.34, 7.65]]}}, "density": {"method": "The volume that VASP's r²SCAN+rVV10 gave after the learned potential's quench.", "known_error": "It was about 4% under the measured density in 32 chalcogenide glasses and films.", "g_per_cm3": 5.52}, "thermal_conductivity": {"method": "Calculated by the harmonic theory of Allen and Feldman, in r²SCAN+rVV10 without spin, by our plane-wave PAW DFT code. That relaxed the cell's atoms again at its volume, to 0.003 eV/Å, and found its force constants by perturbation theory, at 420 eV and Γ. They were interpolated to 4×4×4 wavevectors. The long-ranged forces of the Born charges are left out in this cell, where the filled and empty levels at that k-point, which may be a defect's, lie within 0.5 eV, and the levels there are smeared by 0.05 eV. A mode's diffusivity sums its couplings to the others by the heat flux, and we gave that sum's delta function a Gaussian's standard deviation of 0.31 meV, which is four spacings of the lower half of the modes. The modes have Bose–Einstein statistics, and the structure is frozen at every temperature. Anharmonicity, the long free paths of sound waves, any electrons' heat and a film's interfaces are left out.", "known_error": "It usually reads low, and it failed its check on changes. For about 35 chalcogenide glasses and films at room temperature, it gave a median of about 0.75 of the measured value, and 0.6 to 1.15 for eight in ten. Most bulk selenides read about 0.7, as did Ge₂Sb₂Te₅, the best-measured film, while one laboratory's films and two Te-rich glasses mostly read high. It followed the changes among bulk Ge–Ga–Se glasses, but among like tellurides it did worse than assuming none. Other temperatures are unchecked, and many such glasses soften or crystallise below 600 K.", "at_300_k_w_per_m_k": 0.154, "along_x_y_and_z_at_300_k_w_per_m_k": [0.169, 0.137, 0.157], "by_temperature_w_per_m_k": {"100 K": 0.143, "150 K": 0.15, "200 K": 0.152, "250 K": 0.154, "300 K": 0.154, "400 K": 0.155, "500 K": 0.155, "600 K": 0.155}}, "notes_on_the_results": {"remarks": ["1 of the 6 melts showed Bragg peaks at first, and ended amorphous only when cooled again, faster.", "1 of the 6 melts ended with crystallites or stacked layers, and is left out."]}, "run_times": ["r²SCAN+rVV10 relaxation, perturbation theory and Allen–Feldman sums in our DFT code (100 atoms): 4,151 s on 16 vCPUs (AMD EPYC)."]}